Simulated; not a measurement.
{"formula": "Sr8La3Ru3O21", "space_group": "P1", "property": "magnetic ground state among collinear orders", "method": {"name": "r²SCAN", "program": "dft", "known_error": "On insulators without a U in our tests, it told rightly whether a magnet has a net moment or is an antiferromagnet in 124 of 135, missed measured ordered moments by 0.4 μB on average, and gave an order to 9 of 22 that really have none. Its competing phases and elements may have used any of our builds. Put on one zero, their energies agreed within 0.13 meV per atom in nine of ten, but about one magnetic run in fifty ended in another state."}, "notes": ["The moments are spins alone, and a site's is that within a sphere whose radius is about 0.4 of its atom's shortest bond. That holds only a third to three quarters of a 4d or 5d ion's spin.", "A label such as Ru1 counts that element's sites, in the structure's order."], "caution": "Some of these results are doubtful; see the notes after them.", "structure": {"cell": {"a": 5.739, "b": 6.909, "c": 14.63, "alpha": 98.82, "beta": 89.89, "gamma": 114.1}, "sites": [["Sr", "1a", 0, 0, 0], ["Sr", "1a", 0.0291, 0.0361, 0.7605], ["Sr", "1a", 0.3103, 0.5537, 0.9391], ["Sr", "1a", 0.3531, 0.6836, 0.4125], ["Sr", "1a", 0.4359, 0.8164, 0.1535], ["Sr", "1a", 0.6587, 0.3189, 0.3351], ["Sr", "1a", 0.7603, 0.4546, 0.7897], ["Sr", "1a", 0.9678, 0.8881, 0.2753], ["La", "1a", 0.1077, 0.1804, 0.53], ["La", "1a", 0.3784, 0.7146, 0.6678], ["La", "1a", 0.6818, 0.3557, 0.0803], ["Ru", "1a", 0.1737, 0.3471, 0.212], ["Ru", "1a", 0.5096, 0.0114, 0.876], ["Ru", "1a", 0.8579, 0.6735, 0.5395], ["O", "1a", 0.0595, 0.5632, 0.2541], ["O", "1a", 0.1786, 0.2811, 0.3377], ["O", "1a", 0.161, 0.3535, 0.6835], ["O", "1a", 0.1552, 0.793, 0.8584], ["O", "1a", 0.1498, 0.4174, 0.0858], ["O", "1a", 0.2196, 0.8768, 0.55], ["O", "1a", 0.2711, 0.1207, 0.1578], ["O", "1a", 0.4084, 0.2448, 0.9189], ["O", "1a", 0.4198, 0.9486, 0.3198], ["O", "1a", 0.5175, 0.9618, 0.003], ["O", "1a", 0.4913, 0.4914, 0.5267], ["O", "1a", 0.5293, 0.5397, 0.2328], ["O", "1a", 0.4882, 0.0677, 0.7512], ["O", "1a", 0.6169, 0.7759, 0.8262], ["O", "1a", 0.7742, 0.9148, 0.596], ["O", "1a", 0.743, 0.6756, 0.0554], ["O", "1a", 0.9014, 0.6497, 0.6629], ["O", "1a", 0.8241, 0.1417, 0.1902], ["O", "1a", 0.8701, 0.2293, 0.8944], ["O", "1a", 0.8361, 0.7684, 0.4259], ["O", "1a", 0.9345, 0.4409, 0.4906]], "relaxed_in": "r²SCAN", "starting_structure": "a calculated one from the Materials Project"}, "values": {"magnetic_order": "antiferromagnetic", "kind_of_order_is_decided_in_this_method": true, "net_moment_μB_per_formula_unit": 0.0, "site_moments_μB": {"Ru1": [1.14, -1.14], "Ru2": [1.53, -1.53], "Ru3": [1.04, -1.04], "O1": [0.07, -0.07], "O2": [0.12, -0.12], "O4": [0.12, -0.12], "O5": [0.09, -0.09], "O6": [0.11, -0.11], "O7": [0.09, -0.09], "O8": [0.09, -0.09], "O9": [0.26, -0.26], "O10": [0.14, -0.14], "O11": [0.12, -0.12], "O12": [0.11, -0.11], "O13": [0.13, -0.13], "O14": [0.1, -0.1], "O15": [0.06, -0.06], "O17": [0.07, -0.07], "O18": [0.12, -0.12], "O19": [0.11, -0.11], "O20": [0.04, -0.04], "O21": [0.08, -0.08]}, "list_of_orders": [{"order": "the ground state's order (spins opposed in none of the Ru1–Ru3 pairs at 5.60 Å, all of the Ru1–Ru1 pairs at 5.74 Å, none of the Ru2–Ru3 pairs at 5.75 Å, none of the Ru1–Ru1 pairs at 6.91 Å, all at 6.95 Å and all of the Ru1–Ru2 pairs at 6.97 Å)", "energy_meV_per_magnetic_atom": -5.6}, {"order": "spins opposed in none of the Ru1–Ru3 pairs at 5.60 Å, all of the Ru1–Ru1 pairs at 5.74 Å, none of the Ru2–Ru3 pairs at 5.75 Å, none of the Ru1–Ru1 pairs at 6.91 Å, all at 6.95 Å and none of the Ru1–Ru2 pairs at 6.97 Å", "energy_meV_per_magnetic_atom": -5.6}, {"order": "spins opposed in none of the Ru1–Ru3 pairs at 5.60 Å, all of the Ru1–Ru1 pairs at 5.74 Å, all of the Ru2–Ru3 pairs at 5.75 Å, none of the Ru1–Ru1 pairs at 6.91 Å, all at 6.95 Å and all of the Ru1–Ru2 pairs at 6.97 Å", "energy_meV_per_magnetic_atom": -5.6}, {"order": "spins opposed in all of the Ru1–Ru3 pairs at 5.60 Å, all of the Ru1–Ru1 pairs at 5.74 Å, all of the Ru2–Ru3 pairs at 5.75 Å, none of the Ru1–Ru1 pairs at 6.91 Å, all at 6.95 Å and none of the Ru1–Ru2 pairs at 6.97 Å", "energy_meV_per_magnetic_atom": -0.4}, {"order": "parallel spins", "energy_meV_per_magnetic_atom": 0}]}, "ground_state": {"method": "r²SCAN", "program": "dft", "energy_above_hull_meV_per_atom": 33}, "notes_on_the_results": {"notes": ["By their coarse meshes of k-points, the list's energies can be several meV off.", "The crystal's relaxation moved far from the starting structure.", "Spins are parallel out to 5.60 Å, and opposed in all of the Ru1–Ru1 pairs at 5.74 Å and in all of the Ru2–Ru2 pairs at 5.74 Å. The spins form (1 0 −1) layers 1.6 to 1.8 Å apart, three up and three down.", "This is the lowest state found from 33 collinear starts. The list's distances and energies, per Ru, are from rougher runs with fewer k-points, on the structure relaxed from parallel spins. With the full k-points, and relaxed only where that promised a gain, this state lies 5.6 meV per Ru below parallel spins. Relaxing this order promised next to no gain, so its structure is the one to which the parallel start relaxed. The list leaves out further states, from −5.5 up.", "Without a U, the gap in r²SCAN of a compound with moments on an open d shell can be several times too narrow.", "The ground state leaves out spin–orbit coupling, which is strong on Ru, and can change or remove the moments, and with them the order and any gap."]}}